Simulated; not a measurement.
{"formula": "PtCu5Al2", "space_group": "Pbam", "property": "optical response and colour of a metal", "method": {"name": "r²SCAN", "program": "dft", "known_error": "In our tests on 21 metals, its reflectance near 633 nm missed the measured one by 4 percentage points in the median, but by 19 to 28 in copper, TiN and AuAl₂, and in an earlier test by 38 in VN."}, "notes": ["The spectrum is that of independent particles, without local fields or spin–orbit coupling. The free electrons' damping isn't calculated, but taken as 0.1 eV. The transitions between bands are smeared by 0.1 eV, and their lifetimes, which would smooth peaks and dips, are left out.", "A reflectance is a flat surface's at normal incidence, and the colour is that of its mirror reflection in daylight. They and ε are means over polarisations. The film is free-standing and has that mean ε, and the sunlight is AM1.5G. The sphere is far smaller than the wavelength, and a value for a range is a mean over photon energy.", "r²SCAN puts the filled d bands of Cu too high, so any transitions from them begin too low, in a true metal by some tenths of an eV.", "The lowest plasmon is taken as the first energy at which ε₁ rises through zero with an ε₂ under 2, or under 5 if that zero is sharp. The strongest peak of energy loss can lie far higher. Over 8 eV ε₁ often grazes zero, so the plasmon can be many eV wide, and another zero could have counted. Its energy hasn't been tested against measurement."], "values": {"unscreened_plasma_energy_of_free_electrons_eV": 6.22, "least_unscreened_plasma_energy_over_polarisations_eV": 5.88, "polarisation_of_plasmon_and_onset": "none, as they are those of the mean ε", "lowest_plasmon_eV": 18.27, "interband_onset_eV": null, "reflectance_percent": {"450 nm": 48, "550 nm": 55, "633 nm": 65, "650 nm": 68}, "permittivity_at_633_nm": {"ε1": -8.1, "ε2": 8.6}, "interband_ε2": {"0.5 eV": 133, "0.75 eV": 52, "1 eV": 25, "1.25 eV": 14, "1.5 eV": 8.7, "2 eV": 8.4, "3 eV": 10, "5 eV": 6.4}, "plasmonic_quality_−ε1/ε2_at_633_nm": 0.94, "colour_CIELAB": {"L*": 80, "a*": 5, "b*": 8, "C*": 9}, "sunlight_absorbed_by_an_opaque_piece_percent": 27, "daylight_through_a_10_nm_film_percent": 39, "width_of_hyperbolic_range_eV": 0.0, "absorption_of_a_small_sphere_in_water_um2_per_um3": {"400 to 700 nm": 24, "700 to 1350 nm": 2.8}, "mean_interband_ε2_from_800_to_2500_nm": 38}, "structure": {"cell": {"a": 5.235, "b": 10.505, "c": 3.66}, "sites": [["Pt", "2a", 0, 0, 0], ["Cu", "2c", 0, 0.5, 0], ["Cu", "4g", 0.0108, 0.2543, 0], ["Cu", "4h", 0.2337, 0.6325, 0.5], ["Al", "4h", 0.2395, 0.877, 0.5]], "relaxed_in": "r²SCAN", "starting_structure": "a calculated one from the Alexandria database"}, "ground_state": {"method": "r²SCAN", "program": "dft", "energy_above_hull_meV_per_atom": 49, "magnetic_order": "none"}, "notes_on_the_results": {"notes": ["The free electrons' plasma energy is 6.22 eV (5.9 along a, 6.3 along b and 6.5 along c). With the transitions between bands, the lowest plasmon lies at 18.27 eV, where the mean ε₁ rises through zero and ε₂, with the free electrons' part, is 0.87.", "Up to 8 eV, the mean ε₂ of the transitions between bands has a local peak of 11 at 3.3 eV. It is already over 1 at 0.3 eV, the lowest energy that is looked at, so no onset is given. A clear window, in which it stays under 1 just above the plasmon, is looked for only where the plasmon lies under 5 eV.", "At 633 nm, by axis, ε is −4.8 + 11i along a, −8.8 + 7.2i along b and −11 + 7.9i along c. Depending on the polarisation, it reflects 55% along a, 69% along b and 73% along c, a contrast of 18 points.", "The absorption of a small sphere of it in water has no strong, clear peak between 0.5 and 5 eV, but rises to 67 μm² per μm³ by 5 eV. The sphere's plasmon needs ε₁ near −3.5 and a small ε₂."]}, "run_times": {"this_property": ["r²SCAN single point with independent-particle optics (16 atoms, 288 k-points, 144-point k-mesh for the optics, 196 bands, k·p interpolation between the k-points): 3.1 min on 4 vCPUs (AMD EPYC)."]}}